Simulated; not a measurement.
{"formula": "Tl4CdI6", "space_group": "P4/mnc", "property": "the band gap in LAK, TASK, mTASK or HLE17, semilocal stand-ins for a hybrid", "method": {"name": "a meta-GGA made for gaps, starting from the crystal as relaxed in r²SCAN+rVV10", "program": "VASP 6.6.1", "settings": {"functional": "HLE17"}, "run_in": "HLE17", "in_general": "Each meta-GGA is self-consistent on the ground state's structure and magnetic order, without spin–orbit coupling. Against measured gaps, our mean signed errors for s–p semiconductors and for insulators over 4.5 eV were: TASK +0.1 and −0.5 eV, mTASK +0.4 and +0.5, LAK −0.2 and −2.4, HLE17 −0.3 and −1.7, and r²SCAN −0.6 and −2.5. All were low for oxides with empty d shells, and TASK averaged −0.7 in oxides and fluorides. VASP gives the levels, and our own scripts find the band edges. Any check in GPAW calls Libxc through a wrapper of our own for LAK and HLE17, and makes some of its PAW files afresh.", "caveats": ["HLE17's authors scaled its exchange and correlation empirically, partly to match semiconductors' measured band gaps, and this crystal may have been among those used."]}, "structure": {"cell": {"a": 9.102, "c": 9.706}, "sites": [["Tl", "8g", 0.1457, 0.6457, 0.25], ["Cd", "2a", 0, 0, 0], ["I", "4e", 0, 0, 0.2933], ["I", "8h", 0.1417, 0.3122, 0]], "relaxed_in": "r²SCAN+rVV10", "starting_structure": "a measured one from the Crystallography Open Database"}, "values": {"band_gap_in_HLE17_in_eV": 2.73, "excess_of_the_least_direct_gap_over_the_band_gap_in_HLE17_in_eV": 0}, "notes_on_the_results": {"notes": ["Band gap in HLE17, by VASP, on the structure that r²SCAN+rVV10 gave: 2.73 eV, direct, at Γ.", "Band gap in r²SCAN+rVV10 itself, by our DFT code in the ground state: 2.32 eV, direct, at Γ."]}, "run_times": {"this_calculation": ["VASP, HLE17 ground state and band-edge search (22 atoms, 3×3×3 k-mesh): 27 min on 16 vCPUs (AMD EPYC)."]}}